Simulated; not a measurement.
{"formula": "Rb2Pd3S4", "space_group": "Fmmm", "property": "orbital make-up of the electronic states", "method": {"name": "r²SCAN, with Löwdin's projections of the states", "program": "our DFT code", "known_error": "In our tests on 61 crystals, our DFT code and VASP agreed within 0.05 eV on a centre and 1 point on a share nine times in ten, but another choice of orbitals often changes a share by 10 to 60% of itself, and typically moves a centre by 0.1 eV, or by 0.3 for an early metal's d and 0.7 for a metal's p."}, "notes": ["Our DFT code projects the states on free atoms' orbitals, made orthogonal by Löwdin's method, and our own script averages over energy, so counts and shares are approximate.", "A shell's centre is the mean energy of the middle 80% of its filled states, over all its element's atoms, and its marks are the means around their 10% and 90% points. Its count includes its share of the bonds, so a formally empty shell has one too.", "Energies are from the valence-band top, and states are counted down to −12 eV, or −17 for Rb 4p and S 3p. A shell may have gaps between its marks, so its centre is a mean and needn't be a level. Weight in a distant band can pull a mark far out, and the centre too.", "The shares of the highest filled and the lowest empty state are means over any states that are degenerate with them. Those within 0.3 eV can differ, since a flatter band nearby can outweigh that state.", "The rest of the states lies in shells that aren't named, such as most elements' outer s, or in no orbital, as between the atoms. Most metals' empty p shells aren't projected on, so their neighbours' counts and shares take in part of that weight.", "These states are calculated without spin–orbit coupling, which would split Rb 4p.", "The remaining notes are on the crystal's structure and ground state.", "The gap in r²SCAN is typically 20 to 30% too narrow, by our tests."], "values": {"filled_shells": {"Rb 4p": {"electrons_per_atom": 6.0, "centre_eV": -11.21, "lower_mark_eV": -11.4, "upper_mark_eV": -11.1}, "Pd 4d": {"electrons_per_atom": 8.9, "centre_eV": -2.56, "lower_mark_eV": -4.9, "upper_mark_eV": -0.7}, "S 3p": {"electrons_per_atom": 4.7, "centre_eV": -2.97, "lower_mark_eV": -5.1, "upper_mark_eV": -0.5}}, "shares_within_0.3_eV_of_the_valence_band_top_percent": {"Pd 4d": 50, "S 3p": 44, "the rest": 5}, "shares_within_0.3_eV_of_the_conduction_band_bottom_percent": {"S 3p": 49, "Pd 4d": 35, "the rest": 16}, "shares_of_the_highest_filled_state_percent": {"S 3p": 58, "Pd 4d": 41, "the rest": 1}, "shares_of_the_lowest_empty_state_percent": {"S 3p": 44, "Pd 4d": 34, "the rest": 21}}, "structure": {"cell": {"a": 6.27, "b": 10.602, "c": 13.542}, "sites": [["Rb", "8i", 0, 0, 0.3412], ["Pd", "4a", 0, 0, 0], ["Pd", "8e", 0.25, 0.25, 0], ["S", "16m", 0, 0.168, 0.1135]], "relaxed_in": "r²SCAN", "starting_structure": "a calculated one from the Materials Project"}, "ground_state": {"method": "r²SCAN", "program": "our DFT code", "energy_above_hull_meV_per_atom": 0, "magnetic_order": "none"}, "notes_on_the_results": {"notes": ["The highest energy at which Rb 4p holds most of the states is −11.00 eV, and the next band begins 4.90 eV above that."]}, "run_times": {"this_property": ["Our DFT code, r²SCAN single point with density of states (9 atoms, 5×5×5 k-mesh, 11×11×11 k-mesh for the density of states): 17 s on 16 vCPUs (AMD EPYC)."]}}